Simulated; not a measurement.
{"formula": "Y2Ge2O7", "space_group": "P-1", "property": "Bader charges", "method": {"name": "r²SCAN, with Bader's analysis of the density", "program": "our DFT code", "known_error": "In our tests on over 100 crystals, our DFT code's and VASP's mean charges of an element differed by 0.01 e in the median, and by about 0.3 e at most, in perchlorates, where our DFT code's match a calculation with all the electrons."}, "notes": ["Sites are numbered by element in the order of the structure's list, and are given only where an element's atoms differ by 0.05 e or more.", "A Bader charge is not an oxidation state: in a salt it's usually smaller, and in an alloy it also counts how the atoms share the space.", "Our own script averages the atoms' charges, and gives any maximum of the density on a bond between two like atoms of a non-metal or metalloid to those atoms.", "The remaining notes are on the crystal's structure and ground state.", "The gap in r²SCAN is typically 20 to 30% too narrow, by our tests."], "values": {"mean_charges_e": {"Y": 2.31, "Ge": 2.45, "O": -1.36}, "charges_of_unlike_sites_e": {"O1": -1.4, "O2": -1.37, "O3": -1.38, "O4": -1.35, "O5": -1.36, "O6": -1.37, "O7": -1.36, "O8": -1.39, "O9": -1.34, "O10": -1.35, "O11": -1.36, "O12": -1.32, "O13": -1.38, "O14": -1.36}, "mean_basin_volumes_Å3": {"Y": 12.4, "Ge": 7.7, "O": 14.3}}, "structure": {"cell": {"a": 6.774, "b": 6.773, "c": 12.308, "alpha": 96.08, "beta": 91.44, "gamma": 91.88}, "sites": [["Y", "2i", 0.0409, 0.3348, 0.1138], ["Y", "2i", 0.1131, 0.1095, 0.3615], ["Y", "2i", 0.3101, 0.8354, 0.1161], ["Y", "2i", 0.3871, 0.1778, 0.6344], ["Ge", "2i", 0.1284, 0.6348, 0.3775], ["Ge", "2i", 0.1664, 0.1389, 0.8856], ["Ge", "2i", 0.3849, 0.7032, 0.5964], ["Ge", "2i", 0.4908, 0.6546, 0.8283], ["O", "2i", 0.0011, 0.3336, 0.9191], ["O", "2i", 0.0053, 0.0275, 0.1873], ["O", "2i", 0.0548, 0.2068, 0.571], ["O", "2i", 0.0543, 0.4142, 0.3019], ["O", "2i", 0.2217, 0.889, 0.6289], ["O", "2i", 0.2335, 0.0889, 0.0165], ["O", "2i", 0.2954, 0.7095, 0.9131], ["O", "2i", 0.2775, 0.8039, 0.3125], ["O", "2i", 0.2859, 0.5527, 0.4802], ["O", "2i", 0.3362, 0.4977, 0.1218], ["O", "2i", 0.3715, 0.2026, 0.8153], ["O", "2i", 0.4046, 0.528, 0.6926], ["O", "2i", 0.4157, 0.1604, 0.4503], ["O", "2i", 0.3889, 0.1436, 0.2242]], "relaxed_in": "r²SCAN", "starting_structure": "a calculated one from the Materials Project"}, "ground_state": {"method": "r²SCAN", "program": "our DFT code", "energy_above_hull_meV_per_atom": 31, "magnetic_order": "none"}, "notes_on_the_results": {"notes": ["The remaining notes are on the crystal's structure and ground state.", "The crystal lies 31 meV per atom above another structure of this formula, one from the Materials Project in space group Fd-3m.", "Another structure of this formula, a measured one (COD 2016209) in space group P4_32_12, lies 23 meV per atom below the crystal."]}, "run_times": {"this_property": ["Our DFT code, r²SCAN single point with Bader charges (44 atoms, 80 k-points): 36 s on 16 vCPUs (AMD EPYC)."]}}